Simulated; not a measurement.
{"formula": "PbRu(PO4)2", "space_group": "C2/m", "property": "refractive index and optical absorption", "method": {"name": "r²SCAN by independent particles, moved to HSE06's gap, without excitons, local fields, phonons or spin–orbit coupling", "program": "dft", "known_error": "We have no test on magnets, and in our tests on 54 other crystals with direct gaps over 1.2 eV, it missed the refractive index measured below the gap by 3% on average."}, "notes": ["Spin–orbit coupling, which is left out, may change the gap and this spectrum.", "The onsets share the error of HSE06's gap. In our one test on a magnet of a 4d or 5d metal HSE06's gap was about 2 eV wider than the measured one, and in 44 magnetic insulators of 3d metals it missed by 0.7 eV on average.", "The remaining notes are on the crystal's structure and ground state.", "The magnetic orders were compared without spin–orbit coupling, which is strong on Ru, and can change which is lowest.", "r²SCAN can choose the wrong magnetic order, or give one to a crystal that really has none."], "caution": "Some of these results are doubtful; see the notes after them.", "values": {"refractive_index_at_long_wavelengths": 2.03, "electronic_permittivity": 4.12, "refractive_index_at_589_nm": 2.25, "refractive_index_at_589_nm_by_polarisation": {"at 25° from b": 2.14, "at 28° from a": 2.22, "at 16° from c": 2.39}, "birefringence_at_long_wavelengths": 0.054, "birefringence_at_589_nm": 0.245, "abbe_number": null, "onset_of_direct_absorption_at_1_per_μm_eV": 2.18, "onset_above_band_gap_eV": 0.13, "onset_of_direct_absorption_at_10_per_μm_eV": 2.3, "direct_absorption_at_589_nm_per_μm": 0.11, "efficiency_of_an_ideal_solar_cell_0.5_μm_thick_by_direct_absorption_percent": 14.9}, "structure": {"cell": {"a": 8.007, "b": 5.231, "c": 7.479, "beta": 93.98}, "sites": [["Pb", "2a", 0, 0, 0], ["Ru", "2c", 0, 0, 0.5], ["P", "4i", 0.3682, 0, 0.7107], ["O", "4i", 0.2408, 0, 0.5472], ["O", "4i", 0.3025, 0, 0.8947], ["O", "8j", 0.02, 0.2573, 0.3046]], "relaxed_in": "r²SCAN", "starting_structure": "a calculated one from the Open Quantum Materials Database"}, "ground_state": {"method": "r²SCAN", "program": "dft", "energy_above_hull_meV_per_atom": 4, "magnetic_order": "antiferromagnetic"}, "notes_on_the_results": {"notes": ["Every transition is moved up by 1.47 eV, which makes the least direct gap 2.10 eV, as in HSE06. The band gap in HSE06 is 2.05 eV, and without phonons nothing is absorbed between the two.", "The transition across r²SCAN's least direct gap is forbidden or nearly so: its Kane energy 2|p|²/m is under 0.01 eV. No transition at that point up to 3.0 eV higher has a mean Kane energy of 1 eV.", "Some polarisation reaches 1 per μm at 2.14 eV, and at 2.27 eV all of them do, a spread of 0.14 eV. The first polarisation lies at 43° from a and the last at 40° from b, 79° apart.", "Up to 9 eV, the mean ε₂, smoothed by 0.1 eV, has 7 peaks, of which the lowest in energy and the most prominent are 1.4 at 2.3 eV, 1.5 at 3.3 eV, 2.7 at 4.2 eV and 4.2 at 7.7 eV.", "Light of 589 nm lies above the direct gap, so the index there is the real part of a complex one, which we haven't tested and which can change fast with the wavelength. The mean index doesn't rise from 656 nm to 486, where it is 2.15 and 1.98, so it has no Abbe number.", "Sunlight (AM1.5G) offers 13.5 mA/cm² above the band gap of 2.05 eV, of which a film 500 nm thick on a mirror, with no reflection at its front, absorbs 9.3 by direct transitions. With only the radiative loss of a perfect absorber with that gap, a film's efficiency would be 14.9%. That is as uncertain as the absorption near the edge.", "The shift exceeds the gap that it corrects, so the strength of the absorption near the edge is uncertain. Where that absorption is strong, the index is uncertain too, even at long wavelengths. In a magnet one shift for all transitions is crude, and those within an ion's own shell, which colour many such crystals, are missing. Its magnetic order, with its orbitals, has less symmetry than the given structure, and so adds to any difference between polarisations. Domains, or warmth, would average that part out. With Pb, spin–orbit coupling could lower the edge by anything from almost nothing to about 1.2 eV, and no value from this spectrum is corrected for that. If p, d or f levels of Pb form a band edge, spin–orbit coupling mixes them, which can brighten a weak or forbidden transition, though not one that parity forbids, and can shrink the spread between polarisations.", "HSE06 can hold up moments and open a false gap in a compound of a 4d or 5d metal that is really a metal, as many ruthenates and molybdates are.", "The remaining notes are on the crystal's structure and ground state.", "Without a U, the gap in r²SCAN of a compound with moments on an open d shell can be several times too narrow."]}, "run_times": {"this_property": ["HSE06 single point with band energies (24 atoms, 30 k-points, bands at 9 k-points, spin-polarised): 92 s on 16 vCPUs (Intel Xeon).", "r²SCAN single point with independent-particle optics (24 atoms, 128 k-points, 167 bands, k·p interpolation between the k-points, spin-polarised): 1.7 min on 16 vCPUs (Intel Xeon).", "r²SCAN single point with independent-particle optics (24 atoms, 128 k-points, 1 k-point for the optics, 41 empty bands, spin-polarised): 60 s on 16 vCPUs (AMD EPYC).", "Together these used 68 vCPU-minutes."]}}